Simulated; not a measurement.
{"formula": "Ca(OH)2", "space_group": "C2/c", "property": "lattice thermal conductivity", "of": {"temperature_K": 600}, "method": {"name": "the phonons' Boltzmann equation with three-phonon, four-phonon and isotope scattering, and wave-like tunnelling between branches, on forces from r²SCAN", "program": "The DFT code, phono3py 4.13 and FourPhonon 1.3, with our own scripts for the force constants", "known_error": "In our tests near 300 K, some in PBEsol, crystals that were too anharmonic for this method or had imaginary modes came out at 0.3 to 4 times the measured value."}, "notes": ["The crystal is taken as perfectly ordered, and any mixing of its elements on one kind of site, as in a solid solution, would usually lower the conductivity, and greatly if their masses differ widely.", "An element's sites are numbered in the order in which the structure lists them.", "Wavevectors q are in the reciprocal axes of the conventional cell.", "The remaining notes are on the crystal's structure and ground state.", "The gap in r²SCAN is typically 20 to 30% too narrow, by our tests."], "caution": "Some of these results are doubtful; see the notes after them.", "structure": {"cell": {"a": 9.551, "b": 7.06, "c": 6.177, "beta": 111.8}, "sites": [["Ca", "8f", 0.183, 0.1305, 0.2169], ["O", "8f", 0.0994, 0.171, 0.527], ["O", "8f", 0.1576, 0.4097, 0.9974], ["H", "8f", 0.0418, 0.2512, 0.5905], ["H", "8f", 0.0824, 0.4954, 0.4253]], "relaxed_in": "r²SCAN", "starting_structure": "a calculated one from the Open Quantum Materials Database"}, "values": {"conductivity_W_per_m_K": null}, "ground_state": {"method": "r²SCAN", "program": "dft", "energy_above_hull_meV_per_atom": 20, "magnetic_order": "none"}, "notes_on_the_results": {"notes": ["The conductivity isn't settled, since in displacements as large as thermal motion's at 600 K the cubic forces are 30.8% of the harmonic ones, and we trust force constants of the lattice at rest only up to 30%. The fitted force constants give no imaginary phonon.", "Its phonons' widths are on average 98.5% of their frequencies, counting none as over 100%, where we trust this perturbation theory only up to 8%. Without four-phonon scattering, whose calculated rates are unsure once they are so high, the mean width would be 13.0%. The solution itself came to 1.38 W/(m K), as a mean over directions. That and the figures below may be far off, and count as no values. In our tests, crystals that were too anharmonic mostly came out at 0.4 to 0.9 times their measured conductivities, but CuI at 4 times. The force constants were fitted to the forces in 70 randomly displaced supercells, with Born charges found by perturbation theory with r²SCAN.", "By direction, the solution came to 1.67 W/(m K) along a, 1.61 along b and 0.93 along c, and its principal values are 0.85, 1.61 and 1.67. The lowest lies 3° from the normal to a and b.", "The heat capacity is 3.41 MJ/(m³ K). In displacements as large as classical thermal motion's, the cubic forces are 31% of the harmonic ones. The strongest bonds set that figure, which says little of a loosely held atom. Over all the modes, most of which carry little heat, the phonons' widths are on average 98.5% of their frequencies, and would be 13.0% without four-phonon scattering. Four-phonon collisions make 90% of the scattering of those that carry the heat.", "Half of the heat is carried by phonons below 59 cm⁻¹, and nine tenths below 184, in a spectrum that reaches 3801 and whose widest gap runs from 952 to 3656. Half is carried by free paths of over 0.59 nm, in modes that hold 0.37% of the heat capacity. Half is carried by phonons that are faster than 3.4 km/s, and half by those that live longer than 0.15 ps. These medians follow whichever modes still carry the heat, so more scattering can raise them.", "By frequency, in steps of 50 cm⁻¹ from zero, the shares of the heat are 34, 45, 8, 4, 3 and 3%, with 4% above 300. By branch, counted from the lowest at each wavevector, the first 6 carry 22, 34, 27, 1, 1 and 1%, and the other 54 together 13%.", "These are the 8 modes with the largest shares of the heat on this mesh of 350 wavevectors, each with its number of equivalent wavevectors, its frequency, speed and lifetime, and their joint share: branch 3 at q = (0, 0, 1/7), ×2, 51 cm⁻¹, 6.0 km/s, 0.48 ps, 5.8%; branch 3 at q = (1/5, 0, 0), ×2, 43 cm⁻¹, 5.7 km/s, 0.41 ps, 4.0%; branch 2 at q = (0, 0, 1/7), ×2, 29 cm⁻¹, 3.6 km/s, 0.85 ps, 3.7%; branch 3 at q = (0, 1/5, 0), ×2, 59 cm⁻¹, 6.0 km/s, 0.20 ps, 3.1%; branch 1 at q = (0, 0, 1/7), ×2, 27 cm⁻¹, 3.4 km/s, 0.73 ps, 2.8%; branch 2 at q = (1/5, 0, −1/7), ×2, 35 cm⁻¹, 3.9 km/s, 0.54 ps, 2.8%; branch 2 at q = (0, 1/5, 1/7), ×4, 47 cm⁻¹, 3.7 km/s, 0.30 ps, 2.7%; branch 3 at q = (1/5, 0, −1/7), ×2, 56 cm⁻¹, 6.1 km/s, 0.19 ps, 2.4%. The modes nearest Γ also stand for the longer waves that the mesh misses, so their shares, and those of the lowest frequencies, depend on the mesh. The four-phonon rates are sampled at random, so the lifetime and share of a mode that is scattered mostly that way can be far off.", "It would be 61% higher without four-phonon scattering, the same with one isotope of each element, and the same by relaxation times. Tunnelling between modes gives 96% of it, or 1.3 W/(m K), which is left out of the shares of the heat above. In grains of 100 nm, whose walls scatter every phonon, it is 1.38 W/(m K), or 100% as much. That includes 1.3 W/(m K) of tunnelling, which was calculated again with the walls' scattering added to the modes' widths. Of the heat in those grains, tunnelling aside, half is carried below 59 cm⁻¹ and nine tenths below 186, and the lowest three branches carry 83%. With tunnelling, the conductivity within such a grain is 1.67 W/(m K) along a, 1.61 along b and 0.93 along c. Tunnelling isn't calculated again for the mean values without four-phonon scattering and with one isotope of each element, but is held at 1.3 W/(m K).", "By the fitted force constants, the lowest optical mode at Γ is 115 cm⁻¹, with 51% of its kinetic energy on O (49% on O2), 29% on Ca and 21% on H (11% on H1); and the lowest mode of the waves that double the cell, at the zone-boundary point q = (1, 0, 0), is 78 cm⁻¹, with 65% of its kinetic energy on Ca and 30% on O (24% on O2). A mode can be low because its atoms are heavy, so these shares needn't show which atom is held most loosely.", "At 600 K its phonons are strongly damped. Heat then also shifts their frequencies, which is left out, and can change the value by a third or more. The widths and the four-phonon share may be too high, and the conductivity too low, since the crystal has stiff bonds, with phonons up to 3801 cm⁻¹, and where such bonds swing, as in a molecular ion, this method can overstate four-phonon scattering. Hydrogen's zero-point motion is large, and its effect on the force constants is left out. In our test, r²SCAN gave LiH 1.5 times its measured conductivity, and NaH 3 times a pressed pellet's.", "A separate calculation of its harmonic spectrum, by frozen waves, found no imaginary mode at its own wavevectors.", "The remaining notes are on the crystal's structure and ground state.", "The crystal lies 20 meV per atom above another structure of this formula, a measured one (COD 1001769) in space group P-3m1."]}, "run_times": {"this_property": ["Drawing of randomly displaced supercells: 2 s on 4 vCPUs (AMD EPYC).", "r²SCAN single point, 58 runs: from 5 s (100 atoms, 4 k-points) to 13 s (100 atoms, 2×2×2 k-mesh) on 16 vCPUs, summing to 8.0 min.", "r²SCAN single point, 16 runs: from 9 s (60 atoms, 4 k-points) to 15 s (80 atoms, 4 k-points) on 4 vCPUs (AMD EPYC), summing to 3.4 min.", "r²SCAN DFPT permittivity and Born charges with their ground state (20 atoms, 48 k-points, further k-points of its own for the field's response): 10 s on 16 vCPUs (AMD EPYC).", "phono3py and FourPhonon, phonon Boltzmann transport with three-phonon scattering and randomly sampled four-phonon processes, after a fit of force constants to given forces (20 atoms, 350 three-phonon q-points): 15 min on 16 vCPUs (AMD EPYC).", "Together these used 6.5 vCPU-hours."]}}